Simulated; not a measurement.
{"formula": "HgNp2Cl7", "space_group": "Cmmm", "property": "relaxed structure and formation energy", "method": {"name": "r²SCAN+rVV10", "program": "dft", "known_error": "On compounds of Pa to Cm in our tests, with or without rVV10, it missed over 50 measured formation enthalpies by 0.07 to 0.08 eV per atom and 147 volumes by 2.2% on average."}, "notes": ["A learned potential took the relaxation's first steps, and DFT finished it. No distortion of lower symmetry was looked for, except any that an order of spins or orbitals brings, so the crystal may be unstable against one.", "The values with spin–orbit coupling rest on a further run, with no atom moved and the spins started along c. All the others leave it out. With Pa to Cm we haven't tested the coupling's effect on the formation energy against measurement, and it can differ much between functionals and between programs.", "The hull is built from a list of measured and predicted phases of these elements, in the same method. Most of those were relaxed by a learned potential and then loosely by DFT, which in a few left the potential's cell as it was.", "In our tests the cohesive energies of Th to Cm missed by up to 1 eV per atom.", "A label such as Cl1 counts that element's sites, in the structure's order.", "Our list of phases has no other structure of this formula, so none was compared.", "A partly filled 5f shell has several states in r²SCAN, and a calculation can end in one that is up to 0.1 eV per atom above the lowest, with another gap and another ranking of the magnetic orders.", "The moments on neptunium are the spins alone, without the orbital moment, which opposes the spin and is usually as large or larger. The real moments on neptunium, and their order, may be quite different, or they may vanish.", "Neptunium has no stable isotope, so this crystal is radioactive.", "r²SCAN+rVV10 can give a metal moments that are too large, or that the real one lacks, and can choose the wrong order."], "caution": "Some of these results are doubtful; see the notes after them.", "structure": {"cell": {"a": 8.471, "b": 13.623, "c": 5.431}, "sites": [["Hg", "2a", 0, 0, 0], ["Np", "4j", 0, 0.2985, 0.5], ["Cl", "2c", 0.5, 0, 0.5], ["Cl", "4i", 0, 0.2962, 0], ["Cl", "8q", 0.1893, 0.1373, 0.5]], "relaxed_in": "r²SCAN+rVV10", "before_relaxation": {"source": "a calculated one from the Alexandria database", "space_group": "Cmmm", "cell": {"a": 8.406, "b": 14.255, "c": 5.41}, "sites": [["Hg", "2a", 0, 0, 0], ["Np", "4j", 0, 0.3067, 0.5], ["Cl", "2c", 0.5, 0, 0.5], ["Cl", "4i", 0, 0.3069, 0], ["Cl", "8q", 0.1876, 0.1455, 0.5]]}}, "values": {"formation_energy_eV_per_atom": -1.985, "energy_above_hull_meV_per_atom": 189, "cohesive_energy_eV_per_atom": 3.96, "band_gap_eV": 0.0, "states_at_fermi_level_per_eV_per_atom": 0.52, "unenhanced_sommerfeld_coefficient_mJ_per_K2_per_mol_of_atoms": 1.22, "density_g_per_cm3": 4.89, "volume_Å3_per_atom": 31.34, "magnetic_order": "antiferromagnetic", "kind_of_order_is_decided_in_this_method": true, "net_moment_μB_per_formula_unit": 0.0, "formation_energy_with_spin_orbit_eV_per_atom": -1.94, "band_gap_with_spin_orbit_eV": 0.0, "states_at_fermi_level_with_spin_orbit_per_eV_per_atom": 0.96, "dimensions_of_bonding": 3, "is_polar": false, "nearest_neighbours_Å": {"Np–Cl": 2.72, "Hg–Cl": 3.67}, "neighbours": {"Hg": "10 Cl (8 at 3.67 and 2 at 4.03 Å)", "Np": "7 Cl (4 at 2.72, 1 at 2.75 and 2 at 2.77 Å) [NpCl₇ pentagonal bipyramid]", "Cl1": "2 Np at 2.75 Å (180° apart)", "Cl2": "2 Np at 2.72 Å (179° apart) and 1 Hg at 4.03 Å", "Cl3": "2 Np at 2.72 and 2.77 Å (108° apart) and 2 Hg at 3.67 Å"}, "lowest_mixture_of_other_formulas": [{"formula": "NpCl3", "space_group": "P6_3/m", "share_of_atoms": 0.8, "formation_energy_eV_per_atom": -2.533, "structure_is_from": "the Materials Project"}, {"formula": "HgCl", "space_group": "I4/mmm", "share_of_atoms": 0.2, "formation_energy_eV_per_atom": -0.738, "structure_is_from": "the Materials Project"}], "energy_above_that_mixture_meV_per_atom": 189}, "notes_on_the_results": {"notes": ["The states at the Fermi level are averaged over about 0.1 eV. Its bands overlap so little that this average may be what gives it most of them, so they and the Sommerfeld coefficient are only rough.", "Through its 10 Cl, Hg shares faces with 2 Hg and 4 Np, and corners with 8 Np. Through its 7 Cl, Np shares faces with 2 Hg, edges with 2 Np, and corners with 4 Hg and 3 Np.", "The formation energy is relative to solid Hg, α-Np and Cl₂ molecules.", "Any gap is under 0.05 eV, as the valence and conduction bands touch or nearly do. They are at most 0.01 eV apart. r²SCAN puts the filled 5f levels of neptunium too high and the empty ones too low, which can close a gap. Such salts are usually insulators, so the real crystal may well have a gap.", "Spin–orbit coupling's change in the states at the Fermi level is so large that it may come from a sharp peak in the density of states, and is then unreliable."]}, "run_times": {"relaxation_and_ground_state": ["The learned potential PET-OMat, first guess at the structure, which DFT may not use (10 atoms): 9 s on 4 vCPUs (AMD EPYC).", "r²SCAN+rVV10 single point, 7 runs (10 atoms, spin-polarised): from 83 s (45 k-points) to 3.0 min (96 k-points, light settings) on 4 vCPUs (Intel Xeon), summing to 14 min.", "r²SCAN+rVV10 single point, 10 runs (20 atoms, spin-polarised, light settings): from 42 s to 2.2 min (both of those: 48 k-points) on 16 vCPUs (Intel Xeon), summing to 14 min.", "r²SCAN+rVV10 relaxation, 5 runs (spin-polarised): from 2.0 min (10 atoms, 288 k-points, 2 steps) to 5.6 min (20 atoms, 60 k-points, 10 steps) on 16 vCPUs (Intel Xeon), summing to 21 min.", "r²SCAN+rVV10 single point with band energies (20 atoms, 144 k-points, bands at 79 k-points, spin-polarised): 2.5 min on 16 vCPUs (Intel Xeon).", "r²SCAN+rVV10 single point with density of states (20 atoms, 45 k-points, 360-point k-mesh for the density of states, spin-polarised): 68 s on 16 vCPUs (Intel Xeon).", "r²SCAN+rVV10+SOC single point with density of states (20 atoms, 45 k-points, 360-point k-mesh for the density of states): 35 min on 16 vCPUs (Intel Xeon).", "Together these used 20 vCPU-hours."]}}